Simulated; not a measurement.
{"formula": "MgPo(BO3)2", "space_group": "R-3", "property": "refractive index and optical absorption", "method": {"name": "r²SCAN with spin–orbit coupling, by independent particles, with the shift that would give HSE06's gap without the coupling, and without excitons, local fields or phonons", "program": "dft", "known_error": "In our tests it missed 15 measured gaps of compounds of Tl, Pb or Bi by 0.4 eV on average, mostly too low, and eight refractive indices were 4% too high."}, "notes": ["Each transition is smeared by 0.1 eV, which limits how well an onset is placed.", "Local fields, which are strong in a molecule or a molecular ion, would lower the index most along its bonds, and can halve the birefringence.", "The remaining notes are on the crystal's structure and ground state.", "Nearly all the compounds of Po from which the hull is built are copies of like elements' compounds, so a missing competing phase is likelier than usual.", "Without spin–orbit coupling, the gap in r²SCAN of a compound of Pb, Bi or Po can be far wider than the real one, as it is in PbTe and Bi₂Te₃.", "With spin–orbit coupling a gap in r²SCAN is usually too narrow, so it needn't be nearer the real one than the gap without."], "values": {"refractive_index_at_long_wavelengths": 2.07, "electronic_permittivity": 4.27, "refractive_index_at_589_nm": 2.15, "refractive_index_at_589_nm_by_polarisation": {"across c": 2.19, "along c": 2.06}, "birefringence_at_long_wavelengths": 0.116, "birefringence_at_589_nm": 0.135, "abbe_number": 17, "onset_of_direct_absorption_at_1_per_μm_eV": 3.99, "onset_above_band_gap_eV": 0.13, "onset_of_direct_absorption_at_10_per_μm_eV": 3.99, "direct_absorption_at_589_nm_per_μm": 0, "efficiency_of_an_ideal_solar_cell_0.5_μm_thick_by_direct_absorption_percent": 0.0}, "structure": {"cell": {"a": 4.854, "c": 15.577}, "sites": [["Mg", "3a", 0, 0, 0], ["B", "6c", 0, 0, 0.2538], ["Po", "3b", 0, 0, 0.5], ["O", "18f", 0.0209, 0.2936, 0.7471]], "relaxed_in": "r²SCAN", "starting_structure": "a guess, made by putting other elements into another crystal's structure, with its cell estimated from like compounds, by learned potentials and a fit to DFT's volumes"}, "ground_state": {"method": "r²SCAN", "program": "dft", "energy_above_hull_meV_per_atom": 4, "magnetic_order": "none"}, "notes_on_the_results": {"notes": ["Every transition is moved up by 0.81 eV, which without the coupling would make the least direct gap 5.33 eV, as in HSE06. The coupling narrows r²SCAN's least direct gap by 1.33 eV, to 3.19 eV, which the shift makes 3.99 eV. It narrows r²SCAN's band gap by 1.25 eV, and the same change turns the 5.12 eV in HSE06 into 3.87 eV.", "Up to 11 eV, the mean ε₂, smoothed by 0.1 eV, has 6 peaks, of which the lowest in energy and the most prominent are 7.1 at 4.1 eV, 3.2 at 5.4 eV, 6.3 at 6.3 eV and 4.4 at 7.8 eV.", "Without the coupling, by the same functional and shift, absorption would reach 1 per μm at 5.33 eV, which is 0.21 eV above its band gap of 5.12 eV; the index at 589 nm would be 2.05; the Abbe number would be 28.2; a film's efficiency would be 0.0%."]}, "run_times": {"this_property": ["r²SCAN single point (10 atoms, 98 k-points): 6 s on 4 vCPUs (Intel Xeon).", "HSE06 single point with band energies (10 atoms, 4×4×4 k-mesh, bands at 2 k-points): 10 s on 16 vCPUs (AMD EPYC).", "r²SCAN+SOC single point with band energies (10 atoms, 98 k-points, with a search for the band edges over many further k-points): 66 s on 16 vCPUs (Intel Xeon).", "r²SCAN+SOC single point with independent-particle optics (10 atoms, 196 k-points, 12,544-point k-mesh for the optics, 52 empty bands): 12 min on 32 vCPUs (AMD EPYC).", "r²SCAN single point with independent-particle optics (10 atoms, 196 k-points, 12,544-point k-mesh for the optics, 26 empty bands): 3.8 min on 16 vCPUs (Intel Xeon).", "r²SCAN single point with independent-particle optics (10 atoms, 196 k-points, 26 empty bands, k·p interpolation between the k-points): 5.2 min on 4 vCPUs (Intel Xeon).", "Together these used 8.2 vCPU-hours."]}}